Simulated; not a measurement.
{"film": "amorphous In–Ga–Zn oxide (In:Ga:Zn = 2:3:1)", "defect": "a doubly ionised oxygen vacancy", "series": "Oxygen vacancies in whole cells of amorphous In–Ga–Zn oxides, from film to film", "method": "Plane-wave PAW DFT in our DFT code, at the one k-point (¼, ¼, ¼) and at the film's own fixed lattice. r²SCAN found the structures, with the middle of a smooth cutoff at 330 eV in the searches and then at 540 eV. HSE06, DD-PBE0 and HISS are single points at those structures, at 510 eV. DD-PBE0 has 1/ε∞ = 0.282 of exact exchange, by the film's calculated ε∞, and HISS is a double range-separated hybrid. An even number of electrons was relaxed without spin, and then tested for a lower magnetic state in r²SCAN, but not in the hybrids. \"HSE06, relaxed\" has each structure converged again in HSE06. The search alone was at the k-point (½, ½, ½). A site is named by the metals about its O in the perfect film. A vacancy's site is the O's place that is left over when all O are matched to those by the least movement. The vacancy was relaxed at every O, and again with each near O halfway into it. Further starts came from a learned potential, which relaxed nine hard shakes at every O, and annealed the 16 lowest sites for 16 ps at up to 900 K. The neutral vacancy was relaxed at every O and about the lowest ionised forms, with metals drawn together, but had no anneal of its own, which may raise the level. A neutral form counts only if it keeps its electrons, though one that gives them to the conduction band may lie lower. A minimum or a hop wasn't kept if its atoms that move over 0.5 Å (16 or more, for a neutral form) form a chain across the cell, and so join their own images. A glass can relax for good when it's disturbed. So at low or limiting minima the defect was undone and the film relaxed, and any gain of over 0.05 eV was added back there, and at each minimum that is nearer to that film than to the first. That test can miss a gain, so a low site may still owe some of its depth to one. It can also find a gain that a form hadn't taken, which puts that form too high. A vacancy's O was put back in its own place and in other holes, 24 of them for the lowest sites. A minimum's chain across the cell was counted from the first film. But once the search had ended, up to two refused minima of charge +2 were tested further, if they lay over 0.05 eV under the lowest and had no chain as counted from a film that had relaxed for good. Each was kept if it stayed that low after more tests for a gain, and also after allowing for its change against plain vacancies in a cell four times as large. A gain that those tests found was also added back at any kept minimum that is nearer to its film than to every earlier one. The table's energies are r²SCAN single points at 540 eV on the search's structures. An O's lowest minimum may also be one that the search for hops came upon, and the low sites were searched hardest. The cell's lowest were relaxed again at 540 eV. A linear fit of ours, of the hybrids' energies to interatomic distances, then picked any further minima of charge +2 that a hybrid might put under the lowest, and up to three of those were converged too. One was passed over if it lay in another relaxed film, or if its own or a neighbour's undoing showed a gain in r²SCAN, or by that fit one of over half its depth in a hybrid. No value is the fit's. A formation energy has the Fermi level at the same method's conduction edge, with the atoms at rest, counts O from ½O₂ and H from ½H₂, and has Kumagai and Oba's correction for a charge's images, as the mean over the cell's converged structures at that charge. The level is the Fermi level at which the lowest forms that were found at the two charges tie, wherever they lie in the cell. It's counted from that edge, so one in the gap is negative. Lengths, charges and harmonic wavenumbers are r²SCAN's. In, Ga and Zn count as bonded to O within 2.65, 2.35 and 2.5 Å, and to H within 2.45, 2.2 and 2.25. A bond to O is broken or made if it passes that by 0.15 Å on both sides.", "film's_making": "The film is modelled by 8 cubic, periodic and stoichiometric cells of 174 atoms, with no surface and no hydrogen of their own. A learned potential cooled each from a melt, at 10 K/ps from 1,900 to 700 K, at no pressure. r²SCAN relaxed the cells to zero pressure, though a cube keeps a shear stress of about 1 GPa, and aged them: it put a vacancy (neutral, and +2) or a proton at each O, or a hydride beside each metal atom, relaxed, undid that and relaxed again, and kept any form that was over 0.04 eV lower with no O–O or metal–metal bond. A wider search can still find lower ones. A sputtered or ALD film isn't made so, and its structure may differ.", "known_errors": "In six cells of different compositions, r²SCAN's search for the ionised vacancy went on with more starts at every O, about 65% more hops and a longer anneal at 1,000 K, which lowered the lowest site in two, by 0.05 and 0.15 eV (2 and 10% of the long-range barrier). None of those cells was of lowered density. A minimum that is nearer to several relaxed films than to the first takes the greatest of their gains, which may be too much. At the search's own sites every method takes r²SCAN's gain, which the lowest has in about a third of the cells. Some of a site's depth in a hybrid may be a gain of the film's that r²SCAN lacks. The remaining tests were of defects at single sites in such films. Forms in five compositions were relaxed again in cells eight times as large, in r²SCAN at the lower cutoff and with no new search. Some bare vacancies then gave their electrons to the band, and fell by 0.4 to 1.5 eV (30% of r²SCAN's gap or more), so the small cell can hold forms that a film wouldn't. They were all three neutral ones whose filled level lay within 0.3 eV of the conduction edge, three of 13 from there to 0.7, and seven of nine at +1 within 0.6, but none of 13 deeper forms. With electrons kept at the defect, 39 levels moved by 0.05 eV (root mean square; 4% of that gap), and 81 formation energies by 0.06, but 20 others, in which more than five atoms move over 0.5 Å, by 0.18 (15%). At the same structures, 16 r²SCAN levels differed in VASP by 0.04 eV, and 40 formation energies by 0.07 (root mean squares; 3 and 5% of the gap). From each method's conduction edge, 29 levels lay on average 0.57 eV higher in r²SCAN than in the RPA with G₀W₀'s edge, and 0.40 higher in HSE06 (19 and 14% of G₀W₀'s gap). DD-PBE0's and HISS's differed from the RPA's by 2 and 5% of it (root mean squares), though their gaps are 17% wider.", "lab_check": "We found no measured thermodynamic level or formation energy of this defect in an amorphous film, so those and their trends with composition are unchecked. In crystalline ZnO, each method makes the vacancy deep, with no stable +1 charge, as is observed. Its filled level's depth there was 32% (1.0 eV) less than its absorption peak's energy in HSE06, which misses our bar of 0.8 eV, and 9 to 11% less in DD-PBE0 and HISS. With no bar set, 53 neutral vacancies' filled levels in amorphous InGaZnO₄ were compared with the mean optical depths of states in two sorts of transistor, which were put down to vacancies only by comparison with DFT. On average HSE06's were 17 and 31% too shallow, DD-PBE0's 36 and 13% too deep, and HISS's within 15%. HSE06's gap of amorphous InGaZnO₄ is 21% under measured ones, and DD-PBE0's and HISS's are 8 to 9% over.", "cell": {"name": "cell 6", "atoms": "In24 Ga36 Zn12 O102", "side_Å": 13.13, "film's_density_g/cm³": 5.81, "defects_per_cm³": "4e+20"}, "table_in_r²SCAN": {"columns": "the O that was taken out and its metals; after a plain relaxation, the O whose place is vacant, the furthest move of an atom in Å and the energy; and the energy of the lowest minimum that was found with the first O's place vacant. Energies are in eV, over the table's lowest.", "rows": ["72 InGa2 72 0.8 2.82 2.82", "73 InGaZn 73 0.5 2.99 2.42", "74 In2GaZn 74 1.0 2.16 2.16", "75 In2Ga 75 1.1 1.96 1.55", "76 In2Ga2 76 0.8 2.86 2.59", "77 Ga3 77 0.7 3.11 3.11", "78 Ga3 78 1.0 1.80 1.80", "79 In2Ga2 79 1.0 2.32 1.49", "80 InGa2 80 0.9 3.69 3.64", "81 In2GaZn 81 0.8 2.67 2.19", "82 InZn2 82 0.5 1.98 1.97", "83 In2Ga 83 0.5 2.19 1.58", "84 InGa3 112 2.4 0.13 none", "85 In2Ga 146 2.5 0.93 3.33", "86 InGa2Zn 160 2.3 1.76 2.16", "87 GaZn3 87 1.0 3.10 3.10", "88 In2Ga2 88 1.0 1.87 1.87", "89 Ga2Zn 89 1.1 2.71 2.71", "90 InGaZn2 90 1.1 2.46 1.94", "91 InGa2 133 1.7 1.45 1.49", "92 InGa2 92 0.9 4.10 3.31", "93 InGa2 93 1.6 1.94 1.88", "94 In3Ga 94 0.7 1.78 1.63", "95 In2Zn2 95 0.8 2.01 2.01", "96 InGaZn 149 2.4 0.80 none", "97 InGa3 97 0.6 2.07 2.07", "98 In2Ga 161 2.4 0.66 1.99", "99 InGaZn 99 1.3 1.31 1.00", "100 In2Ga 161 2.7 0.66 2.02", "101 InGa2 101 1.3 2.34 2.34", "102 Ga2Zn 102 0.6 5.03 3.55", "103 InGa2 161 2.7 0.82 1.61", "104 In2Ga 104 0.6 3.13 2.67", "105 InGa2 105 1.1 2.32 2.32", "106 Ga2Zn2 106 1.0 2.22 2.22", "107 In2Ga 146 2.1 0.93 none", "108 InGa2Zn 108 1.1 1.02 0.92", "109 InGa2Zn 109 0.8 2.73 2.42", "110 InGa2 110 1.7 3.06 3.06", "111 InGa2 158 2.3 1.28 none", "112 InGa2 112 1.1 0.39 0.00", "113 In2Ga 113 1.4 2.10 2.10", "114 In2Ga 114 0.5 1.68 1.68", "115 InGa2 115 0.9 3.54 2.84", "116 Ga2Zn 116 1.4 2.95 2.95", "117 InGa2 117 0.9 2.86 1.44", "118 In2Ga 118 1.4 2.25 1.83", "119 In2GaZn 119 0.7 3.10 3.10", "120 In3Ga 149 2.3 0.80 none", "121 InGaZn2 121 0.8 2.39 2.30", "122 In2Ga 122 1.0 2.32 2.32", "123 InGa2 161 2.5 0.66 0.92", "124 InGaZn2 124 0.6 3.68 3.27", "125 In2Ga 125 0.8 2.39 1.66", "126 Ga3 112 2.4 0.20 none", "127 In2Ga2 155 2.1 0.97 3.96", "128 In2Zn 128 1.3 2.18 2.18", "129 Ga3 161 2.5 0.66 2.77", "130 InGaZn 130 0.9 2.27 2.25", "131 InGaZn 131 1.2 2.23 2.12", "132 In2Zn2 132 0.9 1.45 1.45", "133 InGa2 161 2.3 0.66 1.35", "135 InGa 135 1.1 0.79 0.79", "136 Ga2Zn 136 1.2 2.01 2.01", "137 In2Ga 137 1.1 2.79 1.93", "138 In2Ga 138 1.3 0.96 0.82", "139 InGa2 161 1.7 0.66 0.84", "140 In2Ga 140 1.0 3.28 3.28", "141 In2Ga 141 1.2 2.24 2.24", "142 In3Zn 146 1.5 0.93 0.64", "143 InGa2 143 1.1 2.80 2.80", "144 InGa2 144 1.1 1.25 1.24", "145 InGa2Zn 108 2.1 2.22 none", "146 In3Ga 146 1.3 0.93 0.43", "147 InGa2 147 0.5 2.39 1.94", "148 InGa2 149 2.1 0.78 1.98", "149 In3Ga 149 0.7 0.80 0.56", "150 Ga3 150 1.1 2.10 2.10", "151 InGa2 151 0.8 0.94 0.58", "152 InGa2 152 1.3 0.49 0.41", "153 InGa2 153 1.1 1.72 1.32", "154 InGa2 154 1.4 0.86 0.81", "155 In2Ga 155 1.1 0.97 0.58", "156 InGaZn 156 0.6 3.62 2.44", "157 GaZn2 157 0.8 2.45 2.45", "158 In2GaZn 158 1.1 1.14 1.14", "159 In2GaZn 159 1.4 1.39 1.09", "160 In2Ga2 160 0.8 1.60 1.60", "161 InGa2 161 0.6 1.10 0.41", "162 InGa2Zn 162 1.5 1.27 1.27", "163 In2GaZn 163 0.7 2.48 2.38", "165 In2Ga 138 1.8 1.18 1.80", "166 In2Ga 166 0.7 3.67 3.67", "167 InGa2 167 1.3 1.48 1.32", "168 InGa2 168 1.2 3.31 3.31", "169 InGaZn2 169 1.4 1.35 1.12", "170 InGaZn2 170 1.0 2.32 1.91", "171 Ga3 171 1.1 2.06 2.06", "172 In2GaZn 172 0.8 2.04 2.04", "173 Ga2Zn 173 1.0 2.39 2.39"], "after_a_plain_relaxation": {"mean_eV": 1.94, "standard_deviation_eV": 0.97, "mean_by_metals_eV": {"In3Ga": "1.08 at 4 sites", "Ga3": "1.66 at 6 sites", "InGa2Zn": "1.80 at 5 sites", "InGa2": "1.84 at 27 sites", "In2Ga": "1.91 at 19 sites", "In2Ga2": "1.92 at 5 sites", "In2GaZn": "2.14 at 7 sites", "InGaZn": "2.20 at 6 sites", "InGaZn2": "2.44 at 5 sites", "Ga2Zn": "3.02 at 5 sites"}}}, "O_whose_plain_relaxation_failed_or_spanned_the_cell": {"InGaZn": 1, "InGa2": 1}, "cell's_gap_eV": {"r²SCAN": 1.62, "HSE06": 2.73, "DD-PBE0": 3.75, "HISS": 3.71, "HSE06, relaxed": 2.79}, "lowest_at_charge_+2": [{"site": "O 112 (InGa2)", "its_metals_in_the_perfect_film_(and_how_many_O_each_has)": "Ga at 1.84 Å (4 O), Ga at 2.00 Å (5 O), In at 2.08 Å (5 O)", "film's_change": {"furthest_move": "Ga by 1.06 Å", "move_over_0.5_Å": "2 Ga and 2 O", "bonds_broken": "2 Ga–O", "bonds_made": "3 Ga–O and 1 Zn–O"}, "atoms_within_3.5_Å_xyz": "In 1.34 -1.96 0.02; O 2.42 -0.09 0.12; Ga 1.38 1.95 0.45; O 1.03 1.08 2.00; O -0.71 -2.40 -0.33; O 1.11 1.96 -1.35; O -0.20 -0.83 -2.52; Ga 0.12 1.00 -2.60; O -1.36 1.93 -2.08; Ga -1.57 -2.13 -2.00; Ga 2.48 0.01 2.34; O 0.03 3.30 0.89", "formation_energy_eV": {"r²SCAN": 1.86, "HSE06": 2.16, "DD-PBE0": 3.07, "HISS": 3.22, "HSE06, relaxed": 2.21}}, {"site": "O 112 (InGa2)", "its_metals_in_the_perfect_film_(and_how_many_O_each_has)": "Ga at 1.84 Å (4 O), Ga at 2.00 Å (5 O), In at 2.08 Å (5 O)", "film's_change": {"furthest_move": "Ga by 1.08 Å", "move_over_0.5_Å": "3 Ga, 1 Zn and 2 O", "bonds_broken": "1 In–O, 3 Ga–O and 1 Zn–O", "bonds_made": "1 In–O, 3 Ga–O and 2 Zn–O"}, "atoms_within_3.5_Å_xyz": "In 1.14 -1.72 -0.06; Ga 1.52 1.81 0.40; O 2.41 -0.03 -0.07; O 1.18 0.94 1.97; O -0.76 -2.45 -0.47; O 1.10 1.95 -1.39; O -0.16 -0.85 -2.55; Ga 0.13 0.99 -2.65; O -1.36 1.91 -2.14; O 0.08 3.17 0.91; O 2.13 -1.87 1.94; Ga -1.66 -2.12 -2.15", "formation_energy_eV": {"r²SCAN": 1.94, "HSE06": 2.31, "DD-PBE0": 3.25, "HISS": 3.53, "HSE06, relaxed": 2.36}}, {"site": "O 112 (InGa2)", "its_metals_in_the_perfect_film_(and_how_many_O_each_has)": "Ga at 1.84 Å (4 O), Ga at 2.00 Å (5 O), In at 2.08 Å (5 O)", "film's_change": {"furthest_move": "O by 1.74 Å", "move_over_0.5_Å": "7 O and 3 Ga", "bonds_broken": "2 In–O and 2 Ga–O", "bonds_made": "3 In–O and 3 Ga–O"}, "atoms_within_3.5_Å_xyz": "In 1.23 -1.72 -0.33; O -0.86 -2.15 -0.47; O 2.39 0.14 0.07; Ga 1.31 1.96 0.42; O 0.57 1.98 -1.29; O 0.96 1.10 1.99; O 0.83 -0.90 -2.38; Ga 0.15 0.78 -2.61; O -1.63 0.26 -2.33; Ga -1.82 -1.69 -2.09; Ga 2.46 0.04 2.25; O 2.14 -1.80 1.93", "formation_energy_eV": {"r²SCAN": 1.97, "HSE06": 2.32, "DD-PBE0": 3.26, "HISS": 3.47, "HSE06, relaxed": 2.38}}], "lowest_at_charge_0,_from_218_starts": [{"site": "O 128 (In2Zn)", "trapped_electrons": {"of_the_highest_filled_level": "In with 4 O has 23% (and gains 0.74 e), Zn with 3 O has 19% (and gains 0.40 e)", "closest_of_those_metals": "In–Zn at 2.77 Å, against 3.71 in the perfect film"}, "film's_change": {"furthest_move": "Ga by 0.58 Å", "move_over_0.5_Å": "1 Ga and 1 Zn", "bonds_broken": "1 Ga–O", "bonds_made": "1 In–O and 1 Ga–O"}, "atoms_within_3.5_Å_xyz": "Zn -0.87 0.92 -0.56; In -0.10 -1.48 0.59; O 0.61 1.74 -1.65; In 2.24 0.77 -0.85; O 2.06 -1.33 -0.63; O -2.08 2.28 0.20; O -0.67 -0.95 2.88; O 2.56 1.52 1.05; O 0.05 2.19 2.35; O -0.12 -2.55 -2.08; O 1.52 -2.60 1.70", "formation_energy_eV": {"r²SCAN": 2.68, "HSE06": 2.49, "DD-PBE0": 2.56, "HISS": 2.91, "HSE06, relaxed": 2.49}}, {"site": "O 125 (In2Ga)", "trapped_electrons": {"of_the_highest_filled_level": "Ga with 3 O has 21% (and gains 0.63 e), In with 5 O has 17% (and gains 0.54 e)", "closest_of_those_metals": "Ga–In at 2.66 Å, against 3.50 in the perfect film"}, "film's_change": {"furthest_move": "O by 0.74 Å", "move_over_0.5_Å": "2 O and 1 Ga", "bonds_broken": "1 In–O", "bonds_made": "1 In–O"}, "atoms_within_3.5_Å_xyz": "Ga 0.63 -1.30 0.23; In -1.43 -0.13 -0.97; O 2.03 0.00 0.46; O -0.07 1.98 -1.29; In 1.32 1.92 0.51; O -2.72 0.27 0.74; O 1.18 -1.96 1.91; O -0.57 2.63 1.32; O 1.04 -2.89 -0.70; Ga 2.33 -0.47 2.28; Ga -2.20 1.77 1.72; O -0.66 -0.69 -3.23; O 1.51 1.28 2.83; O -1.45 0.53 3.12", "formation_energy_eV": {"r²SCAN": 2.72, "HSE06": 2.47, "DD-PBE0": 2.52, "HISS": 2.77, "HSE06, relaxed": 2.45}}], "level_(+2/0)_from_the_conduction_edge_eV": {"r²SCAN": 0.41, "HSE06": 0.16, "DD-PBE0": -0.27, "HISS": -0.23, "HSE06, relaxed": 0.12}, "methods_agree_on_its_sign": false, "notes": ["In the search, the defect was undone at 75 minima of charge +2, and gains of up to 0.49 eV were added back at 234 of all 631."], "run_times": ["rough r²SCAN relaxations of a search, in our DFT code, 120 runs (173 to 174 atoms): 49 to 1,603 s each on 4 vCPUs (AMD EPYC, Intel Xeon).", "relaxations with a learned potential, and not DFT, 2 runs (173 atoms): 81 to 114 s each on one shared H100.", "anneals by molecular dynamics, and relaxations with a learned potential, and not DFT, 2 runs (173 atoms): 351 to 368 s each on one shared H100.", "r²SCAN single points at the search's sites, with the search for lower states, in our DFT code, 7 runs (173 atoms): 1,320 to 6,610 s each on 8 vCPUs (AMD EPYC, Intel Xeon).", "rough r²SCAN relaxations of a search, in our DFT code, 7 runs (173 atoms): 250 to 1,261 s each on 8 vCPUs (AMD EPYC, Intel Xeon).", "r²SCAN relaxation and single point, in our DFT code, 14 runs (173 to 174 atoms): 164 to 768 s each on 8 vCPUs (AMD EPYC, Intel Xeon).", "single points in HSE06, DD-PBE0, HISS, with the search for lower states, in our DFT code, 12 runs (173 to 174 atoms): 41 to 104 s each on one H100.", "HSE06 relaxation and single point, in our DFT code, 9 runs (173 to 174 atoms): 24 to 33 s each on one H100.", "single points in r²SCAN, HSE06, DD-PBE0, HISS, with the search for lower states, in our DFT code (174 atoms): 141 s on one H100.", "single points in HSE06, with the search for lower states, in our DFT code (174 atoms): 43 s on one H100.", "single points in HSE06, DD-PBE0, HISS, with the search for lower states, in our DFT code, 13 runs (173 atoms): 691 to 2,988 s each on 16 vCPUs (AMD EPYC, Intel Xeon).", "the whole cell's rough r²SCAN force constants, by finite differences, in our DFT code, 15 runs (173 atoms): 6,618 to 16,435 s each on 4 vCPUs (AMD EPYC, Intel Xeon).", "HSE06 relaxation and single point, in our DFT code, 5 runs (173 atoms): 416 to 1,680 s each on 16 vCPUs (AMD EPYC, Intel Xeon).", "r²SCAN saddle search and single point, in our DFT code, 11 runs (173 atoms): 218 to 876 s each on 8 vCPUs (AMD EPYC, Intel Xeon).", "HSE06 saddle search and single point, in our DFT code, 7 runs (173 atoms): 692 to 11,147 s each on 16 vCPUs (AMD EPYC, Intel Xeon).", "HSE06 saddle search and single point, in our DFT code, 4 runs (173 atoms): 29 to 43 s each on one H100.", "the whole cell's rough r²SCAN force constants, by finite differences, in our DFT code, 7 runs (173 atoms): 139 to 236 s each on one H100.", "the molecule O₂ in each method, in our DFT code (2 atoms): 42 s on one H200."]}